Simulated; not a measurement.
{"formula": "FeRhSi", "space_group": "P4/nmm", "property": "altermagnetism and spin splitting", "method": {"name": "r²SCAN", "program": "dft", "known_error": "Its classing of a given order agreed with a second analysis for all 137 antiferromagnets in our tests, so it is as sure as the calculated order and structure."}, "notes": ["The remaining notes are on the crystal's structure and ground state.", "r²SCAN puts the magnetic metals Cr, Fe and Co too low in energy beside many of their compounds, so one that has been made can seem unstable, most of all where that element is among its competing phases.", "r²SCAN can give a metal moments that are too large, or that the real one lacks, and can choose the wrong order."], "structure": {"origin_choice": 2, "cell": {"a": 3.474, "c": 6.295}, "sites": [["Fe", "2a", 0.75, 0.25, 0], ["Rh", "2c", 0.25, 0.25, 0.3534], ["Si", "2c", 0.25, 0.25, 0.7246]], "relaxed_in": "r²SCAN", "starting_structure": "a calculated one from the Alexandria database"}, "values": {"is_altermagnet": false, "largest_spin_moment_within_a_sphere_μB": 2.71}, "ground_state": {"method": "r²SCAN", "program": "dft", "energy_above_hull_meV_per_atom": 22, "magnetic_order": "antiferromagnetic"}, "notes_on_the_results": {"notes": ["In the calculated order, spins are parallel out to 5.49 Å, and opposed in all of the Fe–Fe pairs at 6.29 Å and in all at 6.76 Å. The real crystal's pattern can be another.", "It isn't an altermagnet, since a translation takes one spin's atoms to the other's, which makes the two spins' bands the same at every k-point. None of the orders that were searched is one."]}}